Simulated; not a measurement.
{"formula": "SrFe3(CO3)4", "space_group": "R3", "property": "dielectric response", "method": {"name": "r²SCAN+U (U = 2.5 eV on Fe) finite displacements for the vibrations and the Born charges, by forces and Berry phases, and HSE06 perturbation theory for the electronic permittivity, at 0 K, in its magnetic order and averaged over that order's domains", "program": "dft", "known_error": "In our tests of this method on magnetic insulators in which HSE06 gave a value, most of them with a U, the electronic permittivity was typically 5% from the measured one (12 crystals, whose mean errors reached 10%), and the static one typically 7% (15, many measured at room temperature, whose mean errors reached 21%)."}, "notes": ["Perturbation theory here doesn't take r²SCAN with spin, so the electronic permittivity is HSE06's, on the same structure.", "The indices and the reflectance, at normal incidence, hold well below the gap and above the vibrations, and the polarisability is by Clausius and Mossotti's relation. A single permittivity is a mean over directions, and the single index and the reflectance follow from the mean electronic permittivity. The principal indices are listed lowest first, and the birefringence is their spread.", "Tensors have x along a and y in the plane of a and b, and a Born tensor is that of the atom at its site's listed position, with a row for each direction of the field. An element's sites are numbered in the structure's order.", "The listed frequencies are harmonic, at Γ and transverse, with each degenerate set given once. Stability away from Γ wasn't calculated.", "The static permittivity is for a cell that keeps its shape, so it leaves out any part from a piezoelectric strain.", "The remaining notes are on the crystal's structure and ground state.", "In our tests on oxides, the gap in r²SCAN with a U missed measured ones by 0.5 eV on average, and was about as often too wide as too narrow.", "r²SCAN+U can choose the wrong magnetic order, or give one to a crystal that really has none.", "With a U, an order of the d orbitals can distort a crystal far more than it really does."], "caution": "The crystal's structure or ground state is in some doubt; see the notes after the results.", "values": {"static_permittivity": 10.1, "electronic_permittivity": 2.98, "ionic_permittivity": 7.17, "refractive_index": 1.73, "principal_refractive_indices": [1.591, 1.79, 1.79], "birefringence": 0.199, "reflectance_below_the_gap": 0.071, "electronic_polarisability_Å3_per_formula_unit": 20.7, "static_permittivity_tensor": [[11.0, 0, 0], [0, 11.0, 0], [0, 0, 8.45]], "electronic_permittivity_tensor": [[3.2, 0, 0], [0, 3.2, 0], [0, 0, 2.53]], "born_charges_e": [{"site": "Sr", "mean": 2.5, "tensor": [[2.51, 0.01, 0], [-0.01, 2.51, 0], [0, 0, 2.47]]}, {"site": "Fe", "mean": 2.5, "tensor": [[2.39, 0.09, 0.11], [-0.03, 2.71, 0.04], [0.05, -0.11, 2.38]]}, {"site": "C1", "mean": 2.54, "tensor": [[3.71, 0.06, 0], [-0.06, 3.71, 0], [0, 0, 0.22]]}, {"site": "C2", "mean": 2.38, "tensor": [[3.39, -0.19, 0.33], [0, 3.3, 0.24], [0.29, 0.47, 0.46]]}, {"site": "O1", "mean": -1.58, "tensor": [[-2.63, 0.09, -0.14], [-0.03, -1.13, -0.18], [-0.27, -0.16, -0.99]]}, {"site": "O2", "mean": -1.68, "tensor": [[-1.6, 0.62, 0.29], [0.68, -2.51, -0.09], [0.18, -0.04, -0.92]]}, {"site": "O3", "mean": -1.6, "tensor": [[-2.62, 0.15, 0.29], [0.17, -1.23, -0.24], [0.47, -0.26, -0.94]]}, {"site": "O4", "mean": -1.7, "tensor": [[-1.65, -0.85, -0.25], [-0.84, -2.55, 0.1], [-0.18, 0.09, -0.89]]}], "infrared_active_frequencies_cm-1": [67, 73, 94, 124, 134, 139, 140, 149, 167, 181, 190, 205, 224, 238, 255, 275, 302, 307, 322, 324, 348, 367, 685, 697, 700, 720, 729, 839, 849, 855, 1088, 1100, 1111, 1373, 1401, 1407, 1480, 1504], "permittivity_that_each_adds": [0.55, 1.56, 0.48, 0.13, 0.71, 0.06, 0.34, 0.01, 0.0, 0.14, 0.41, 0.57, 0.01, 0.33, 0.23, 0.03, 0.08, 0.5, 0.21, 0.1, 0.15, 0.02, 0.0, 0.0, 0.0, 0.0, 0.01, 0.03, 0.01, 0.01, 0.0, 0.01, 0.0, 0.34, 0.02, 0.0, 0.01, 0.15], "other_optical_frequencies_cm-1": [], "highest_polar_longitudinal_frequency_cm-1": 1603}, "structure": {"cell": {"a": 9.673, "c": 8.084}, "sites": [["Sr", "3a", 0, 0, 0], ["Fe", "9b", 0.008, 0.5469, 0.0236], ["C", "3a", 0, 0, 0.527], ["C", "9b", 0.1232, 0.3361, 0.8605], ["O", "9b", 0.0017, 0.1934, 0.206], ["O", "9b", 0.016, 0.5959, 0.5452], ["O", "9b", 0.1219, 0.4435, 0.5], ["O", "9b", 0.134, 0.1323, 0.5274]], "relaxed_in": "r²SCAN+U (U = 2.5 eV on Fe)", "starting_structure": "a calculated one from the Alexandria database"}, "ground_state": {"method": "r²SCAN+U", "program": "dft", "energy_above_hull_meV_per_atom": 27, "magnetic_order": "antiferromagnetic"}, "notes_on_the_results": {"notes": ["Of the 7.17 that the ions add to the mean permittivity, 1.56 comes from the vibration at 73 cm⁻¹ (kinetic energy 57% O, 20% Fe and 19% Sr) and 0.71 from that at 134 cm⁻¹ (49% O and 44% Fe). The lowest vibration that adds 0.1 or more is at 67 cm⁻¹ (40% Sr, 35% O and 22% Fe), and adds 0.55. The polar vibrations' mean frequency, weighted by what each adds and taken over inverse squares, is 110 cm⁻¹.", "The lowest optical vibration's kinetic energy is 40% Sr, 35% O and 22% Fe, and the highest one's 73% C and 27% O.", "A comparison in PBEsol, with a U of 3.5 eV on Fe, on the crystal relaxed again, gave no result. One of its runs stopped before its end. That relaxation, and any run in PBEsol with phonons or Berry phases, count in this record's times, but not in its values.", "The remaining notes are on the crystal's structure and ground state.", "The crystal's relaxation began in space group R32 with 20 atoms in the primitive cell, and didn't keep that symmetry."]}, "run_times": {"this_property": ["r²SCAN+U finite-difference Γ-point phonons with their ground state (40 atoms, 24 k-points, spin-polarised): 2.6 h on 16 vCPUs (AMD EPYC).", "r²SCAN+U single point with Berry-phase polarisation, 121 runs (40 atoms, 36 k-points, spin-polarised): 50 s to 1.7 min each on 16 vCPUs (AMD EPYC), summing to 2.6 h.", "HSE06 single point (40 atoms, 8 k-points, spin-polarised): 25 min on 16 vCPUs (AMD EPYC).", "HSE06 DFPT permittivity and Born charges with their ground state (40 atoms, 8 k-points, spin-polarised): 69 min on 32 vCPUs (AMD EPYC).", "PBEsol+U single point, 3 runs (40 atoms, spin-polarised): from 27 s (24 k-points) to 81 s (100 k-points) on 16 vCPUs (AMD EPYC), summing to 2.3 min.", "PBEsol+U search for the lowest filling of the orbitals (40 atoms, 8 k-points, spin-polarised, light settings): 3.5 min on 4 vCPUs (AMD EPYC).", "PBEsol+U relaxation (40 atoms, 24 k-points, spin-polarised, 6 steps): 62 s on 16 vCPUs (AMD EPYC).", "PBEsol+U single point with band energies, 2 runs (40 atoms, 100 k-points, spin-polarised): 92 s (bands at 51 k-points) and 2.5 min (bands at 117 k-points) on 16 vCPUs (AMD EPYC).", "PBEsol+U DFPT Γ-point phonons, permittivity and Born charges with their ground state, unfinished (40 atoms, 48 k-points, spin-polarised): 3.8 h on 16 vCPUs (AMD EPYC).", "Together these used 189 vCPU-hours."]}}